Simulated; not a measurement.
{"formula": "LaLuNi2Si4", "space_group": "Amm2", "property": "Bader charges", "method": {"name": "r²SCAN, with Bader's analysis of the density", "program": "our DFT code", "known_error": "In our tests on over 100 crystals, our DFT code's and VASP's mean charges of an element differed by 0.01 e in the median, and by about 0.3 e at most, in perchlorates, where our DFT code's match a calculation with all the electrons."}, "notes": ["Sites are numbered by element in the order of the structure's list, and are given only where an element's atoms differ by 0.05 e or more.", "A Bader charge is not an oxidation state: in a salt it's usually smaller, and in an alloy it also counts how the atoms share the space.", "Our own script averages the atoms' charges, and gives any maximum of the density on a bond between two like atoms of a non-metal or metalloid to those atoms.", "Electrons between the atoms, as in an electride, count as an atom's unless the density has a maximum there."], "structure": {"cell": {"a": 3.999, "b": 4.056, "c": 16.48}, "sites": [["La", "2a", 0, 0, 0], ["Lu", "2b", 0.5, 0, 0.2144], ["Ni", "2a", 0, 0, 0.7839], ["Ni", "2b", 0.5, 0, 0.4252], ["Si", "2a", 0, 0, 0.3526], ["Si", "2a", 0, 0, 0.6496], ["Si", "2b", 0.5, 0, 0.5699], ["Si", "2b", 0.5, 0, 0.8527]], "relaxed_in": "r²SCAN", "starting_structure": "a calculated one from the Open Quantum Materials Database"}, "values": {"mean_charges_e": {"La": 1.44, "Lu": 1.69, "Ni": -0.9, "Si": -0.33}, "charges_of_unlike_sites_e": {"Ni1": -1.04, "Ni2": -0.77, "Si1": 0.06, "Si2": -0.68, "Si3": -0.75, "Si4": 0.06}, "mean_basin_volumes_Å3": {"La": 19.9, "Lu": 14.7, "Ni": 14.8, "Si": 17.4}}, "ground_state": {"method": "r²SCAN", "program": "our DFT code", "energy_above_hull_meV_per_atom": 18, "magnetic_order": "none"}, "run_times": {"this_property": ["Our DFT code, r²SCAN single point with Bader charges (8 atoms, 630 k-points): 80 s on 4 vCPUs (Intel Xeon)."]}}